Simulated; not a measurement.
{"material": "amorphous SiO₂/largely crystalline HfO₂ with an oxide layer of 75% Na and 25% Ta", "family": "dipole layers between amorphous silica and largely crystalline hafnia", "design": {"dopant": "Na", "codopant": "Ta", "share": 25}, "added_cations_1e14_per_cm2": {"Na": 5.44, "Ta": 1.81}, "method": "Learned potentials made this structure. NEP89 quenched the two films, and PET-MAD relaxed them, and then, with every mass set to 25 u, melted the middle of the stack at 5000 K, held it at 3200 K for 4.5 ps, cooled it to 1400 K in 9 ps and then to 100 K, and relaxed it. r²SCAN at 500 eV (PAW, Γ point, dipole correction) then relaxed it for up to 12 steps, towards 0.12 eV/Å. Atoms tagged 0 stayed where the potentials put them, and those tagged 2 moved as one body. The undoped stacks' and crystalline oxides' values were calculated beforehand in the DFT code, with the same PAW files. A threshold shift is the vacuum step of a blank, which is the same stack with a layer of HfO₂, less this stack's.", "check_against_measurements": "This method missed its check: for six elements, differences between mean shifts were 0.32 V off, where 0.25 was allowed and predicting no change gives 0.44. That supports a large change's direction, and not its size. The other quantities are unchecked. No measured shift was compared for Na.", "limits": "There is no silicon channel, gate metal or fixed charge, and the layer was put at the interface by hand. The potentials have no explicit long-range electrostatics. PET-MAD's energies favour large dipoles more than r²SCAN's do, so it probably exaggerates differences between layers. The slab's free faces can set its gap. The melt's height is fixed by an assumed volume for each oxide, which the added thickness mostly repeats.", "note": "This is one small glass. Its step scatters from glass to glass by 0.6 to 1.2 V, depending on the layer, so only the mean of many is a prediction. A state's shares are as the DFT code divides it among the atoms, and another division would give other shares.", "zero_of_the_shifts": "The blank only adds HfO₂ to HfO₂, which should shift nothing, yet its vacuum step lies 0.26 ± 0.05 V from that of the stack with no layer, for an unknown cause. So the zero of these shifts is unsure by about that much, and those from the blank were mostly more negative than the measured ones.", "threshold_shift_of_all_cells_V": {"mean": -1.334, "standard_error": 0.088, "cells": 127, "mean_from_the_stack_with_no_layer": -1.066}, "r2SCAN": {"vacuum_step_hafnia_less_silica_eV": 2.391, "slab_gap_eV": 1.939, "highest_filled_state_shares": {"Si": 0.0, "O": 0.95, "Hf": 0.05, "Na": 0.0, "Ta": 0.0}, "lowest_empty_state_shares": {"Si": 0.25, "O": 0.66, "Hf": 0.0, "Na": 0.09, "Ta": 0.01}, "threshold_shift_V": -4.303, "largest_force_left_eV_per_angstrom": 0.746, "dopants": {"Na": {"effective_coordination_number": 4.26, "oxygen_bond_angstrom": 2.341, "share_of_its_oxygens_on_Si": 0.52, "share_of_its_oxygens_on_Hf": 0.67}, "Ta": {"effective_coordination_number": 5.33, "oxygen_bond_angstrom": 1.948, "share_of_its_oxygens_on_Si": 0.45, "share_of_its_oxygens_on_Hf": 0.55}}, "Si_O_Si_bridges": 42, "oxygens_on_one_Si": 13, "O_O_bonds": 0}, "structure_from_the_learned_potentials": {"cell_angstrom": [10.5, 10.5, 29.0], "elements": "Si Si O O O O Si Si O Si Si Si O O Si O O O O O Si Si Si O Si Si O O Si Si O Si O O O O O Si Si O O O O O O O O O O O Si O Si O O O Si O O O Si O O O O O O O O Si Si O O O O O O O O Hf Hf O Hf Hf O O Hf O O Hf Hf O O O Hf O O O O O O O Hf O O Hf Hf Hf Hf O O Hf Hf O O O Hf Hf O O O O O O Hf O O Hf Hf O O O O Hf O O Hf O O O Hf O Hf O Na O O O Na O Na O Na O Na Na Ta Ta O O", "tags": "0101000101110111110101010110000011101111000110111011010110100001100110101222221122222221122112121212111111122221122122211121221212122111112211111111111111111111", "positions_angstrom": [[0.085, 1.847, 6.537], [1.18, 8.27, 9.604], [5.733, 1.923, 9.199], [8.736, 2.139, 12.524], [9.48, 2.924, 5.905], [9.494, 8.159, 6.476], [8.336, 3.964, 6.532], [0.53, 7.289, 13.404], [6.788, 7.422, 6.247], [0.939, 1.766, 12.752], [6.796, 1.251, 10.304], [9.937, 9.826, 12.082], [6.843, 3.628, 5.958], [0.34, 0.646, 11.694], [3.631, 9.326, 11.099], [0.201, 1.363, 14.168], [4.089, 8.899, 12.575], [7.094, 6.871, 13.471], [8.656, 5.58, 6.428], [4.528, 3.465, 13.132], [0.212, 9.227, 6.828], [9.38, 3.454, 11.896], [4.4, 2.756, 8.804], [8.01, 6.847, 11.032], [8.275, 7.118, 6.908], [8.189, 6.22, 12.549], [0.013, 7.138, 9.938], [4.267, 8.167, 5.465], [3.259, 9.254, 6.215], [3.869, 7.798, 8.584], [1.657, 8.867, 6.104], [5.261, 3.991, 6.219], [6.102, 1.956, 11.648], [8.349, 4.618, 12.305], [1.085, 6.873, 14.896], [4.216, 2.88, 5.594], [2.023, 9.096, 10.721], [2.491, 6.287, 14.256], [4.396, 4.026, 14.689], [3.708, 3.213, 10.227], [1.594, 2.156, 5.987], [10.28, 0.24, 6.34], [2.362, 7.375, 9.012], [4.497, 8.347, 9.992], [9.682, 6.552, 13.057], [8.092, 7.309, 8.529], [8.288, 1.678, 9.718], [9.287, 9.117, 10.73], [8.794, 10.253, 13.172], [3.715, 9.208, 7.786], [4.049, 8.861, 14.264], [6.733, 10.195, 10.461], [5.203, 6.975, 6.144], [9.806, 3.623, 10.292], [8.313, 3.641, 8.113], [1.857, 6.499, 12.702], [8.931, 7.652, 10.011], [0.012, 2.103, 8.138], [0.45, 3.341, 12.445], [4.516, 6.73, 7.584], [3.172, 1.799, 6.264], [5.078, 5.465, 5.519], [3.427, 1.845, 7.875], [0.42, 8.795, 12.873], [2.529, 1.814, 12.73], [3.462, 0.288, 5.708], [4.916, 3.97, 7.831], [8.41, 7.839, 17.948], [3.927, 0.412, 10.974], [9.313, 2.744, 9.006], [8.968, 1.255, 13.923], [0.502, 9.185, 8.446], [7.96, 0.77, 17.972], [4.279, 4.228, 21.722], [1.803, 2.473, 23.48], [4.612, 5.978, 23.534], [9.862, 2.47, 23.534], [1.803, 5.975, 23.48], [7.985, 6.097, 16.148], [6.634, 4.149, 19.452], [3.169, 9.474, 22.007], [7.052, 9.476, 23.478], [5.757, 7.724, 23.108], [0.505, 4.22, 23.109], [4.279, 0.726, 21.723], [1.752, 7.725, 21.521], [0.504, 7.721, 23.108], [2.917, 5.907, 19.911], [2.797, 4.601, 17.716], [0.508, 0.721, 23.11], [8.42, 9.474, 22.007], [2.324, 9.867, 17.551], [0.184, 2.758, 19.726], [9.532, 0.722, 21.722], [9.097, 5.78, 17.877], [7.002, 7.721, 21.521], [0.234, 9.177, 19.184], [1.803, 9.473, 23.48], [8.106, 9.486, 19.92], [7.053, 5.976, 23.481], [5.689, 9.29, 19.401], [3.093, 9.229, 19.881], [1.446, 4.24, 19.31], [2.966, 7.418, 17.878], [2.9, 2.752, 19.598], [9.364, 2.491, 18.32], [6.584, 0.697, 19.398], [3.168, 5.977, 22.007], [5.754, 0.724, 23.109], [4.611, 9.474, 23.534], [7.05, 2.473, 23.478], [9.384, 9.711, 17.852], [4.094, 9.251, 18.12], [9.862, 5.972, 23.532], [1.752, 4.224, 21.524], [4.83, 0.647, 17.902], [8.418, 2.471, 22.008], [8.419, 5.972, 22.006], [4.609, 2.477, 23.535], [5.563, 6.066, 19.688], [8.033, 2.472, 19.93], [0.377, 6.192, 19.026], [9.529, 4.22, 21.723], [10.485, 1.016, 17.547], [3.169, 2.476, 22.007], [7.002, 0.723, 21.522], [10.336, 9.428, 16.152], [5.754, 4.225, 23.11], [6.343, 6.877, 15.462], [6.999, 4.225, 21.524], [2.354, 1.924, 16.751], [1.752, 0.726, 21.522], [9.53, 7.723, 21.72], [1.573, 7.804, 19.408], [5.556, 2.458, 19.451], [7.941, 4.041, 17.908], [3.967, 2.551, 17.808], [3.709, 7.257, 14.564], [4.28, 7.726, 21.72], [9.862, 9.471, 23.533], [7.005, 7.766, 19.413], [8.139, 5.9, 19.735], [1.432, 0.227, 16.121], [5.248, 4.368, 17.859], [1.444, 4.993, 10.985], [2.93, 9.85, 14.814], [4.584, 2.881, 15.746], [8.179, 1.733, 15.146], [1.387, 3.777, 16.017], [2.878, 4.767, 14.603], [6.164, 9.526, 8.548], [5.434, 7.333, 17.391], [1.493, 0.767, 19.35], [5.468, 5.188, 14.981], [6.685, 9.195, 12.671], [6.928, 3.39, 15.961], [4.148, 5.916, 18.351], [4.208, 2.184, 11.796], [10.425, 4.171, 17.591], [5.579, 8.828, 14.795]]}, "structure_after_r2SCAN": {"cell_angstrom": [10.5, 10.5, 29.0], "elements": "Si Si O O O O Si Si O Si Si Si O O Si O O O O O Si Si Si O Si Si O O Si Si O Si O O O O O Si Si O O O O O O O O O O O Si O Si O O O Si O O O Si O O O O O O O O Si Si O O O O O O O O Hf Hf O Hf Hf O O Hf O O Hf Hf O O O Hf O O O O O O O Hf O O Hf Hf Hf Hf O O Hf Hf O O O Hf Hf O O O O O O Hf O O Hf Hf O O O O Hf O O Hf O O O Hf O Hf O Na O O O Na O Na O Na O Na Na Ta Ta O O", "tags": "0101000101110111110101010110000011101111000110111011010110100001100110101222221122222221122112121212111111122221122122211121221212122111112211111111111111111111", "positions_angstrom": [[0.085, 1.847, 6.537], [1.17, 8.261, 9.619], [5.733, 1.923, 9.199], [8.673, 2.306, 12.547], [9.48, 2.924, 5.905], [9.494, 8.159, 6.476], [8.336, 3.964, 6.532], [0.041, 7.652, 13.961], [6.788, 7.422, 6.247], [0.916, 1.713, 12.561], [6.786, 1.259, 10.331], [9.852, 9.868, 11.972], [6.843, 3.628, 5.958], [0.224, 0.699, 11.482], [3.673, 9.286, 11.048], [0.169, 1.276, 13.966], [4.259, 8.693, 12.41], [6.686, 6.673, 13.265], [8.656, 5.58, 6.428], [4.333, 3.674, 12.79], [0.212, 9.227, 6.828], [9.43, 3.536, 11.866], [4.4, 2.756, 8.804], [7.952, 6.894, 11.01], [8.275, 7.118, 6.908], [8.039, 6.296, 12.552], [-0.001, 7.134, 9.914], [4.267, 8.167, 5.465], [3.259, 9.254, 6.215], [3.869, 7.798, 8.584], [1.657, 8.867, 6.104], [5.261, 3.991, 6.219], [6.07, 1.963, 11.659], [8.54, 4.777, 12.268], [0.788, 6.625, 15.188], [4.216, 2.88, 5.594], [2.055, 9.076, 10.707], [2.042, 6.199, 14.236], [4.043, 3.949, 14.415], [3.643, 3.198, 10.162], [1.594, 2.156, 5.987], [10.28, 0.24, 6.34], [2.362, 7.375, 9.012], [4.554, 8.332, 9.935], [9.2, 7.022, 13.323], [8.092, 7.309, 8.529], [8.273, 1.697, 9.722], [9.253, 9.145, 10.612], [8.632, 10.372, 12.966], [3.715, 9.208, 7.786], [3.943, 8.563, 14.048], [6.741, 10.206, 10.474], [5.203, 6.975, 6.144], [9.802, 3.656, 10.252], [8.313, 3.641, 8.113], [1.232, 6.662, 12.893], [8.923, 7.646, 10.01], [0.012, 2.103, 8.138], [0.495, 3.316, 12.366], [4.516, 6.73, 7.584], [3.172, 1.799, 6.264], [5.078, 5.465, 5.519], [3.427, 1.845, 7.875], [0.306, 8.953, 12.853], [2.496, 1.721, 12.605], [3.462, 0.288, 5.708], [4.916, 3.97, 7.831], [7.722, 7.306, 16.897], [3.961, 0.363, 10.921], [9.313, 2.744, 9.006], [8.951, 1.275, 13.805], [0.502, 9.185, 8.446], [7.631, -0.023, 17.261], [3.957, 3.506, 21.064], [1.48, 1.75, 22.822], [4.289, 5.255, 22.876], [9.539, 1.748, 22.877], [1.48, 5.253, 22.823], [7.878, 5.303, 15.449], [6.363, 3.443, 18.841], [2.846, 8.752, 21.349], [6.729, 8.754, 22.821], [5.434, 7.001, 22.451], [0.183, 3.497, 22.452], [3.957, 0.003, 21.065], [1.429, 7.003, 20.864], [0.182, 6.999, 22.45], [2.587, 5.215, 19.283], [2.538, 3.88, 17.166], [0.185, -0.002, 22.452], [8.097, 8.751, 21.349], [2.046, 9.148, 16.884], [-0.153, 1.973, 18.895], [9.209, -0.0, 21.064], [8.885, 4.995, 17.201], [6.679, 6.999, 20.864], [-0.152, 8.232, 18.278], [1.48, 8.75, 22.822], [7.847, 8.718, 19.176], [6.731, 5.254, 22.824], [5.332, 8.666, 18.958], [2.693, 8.529, 19.231], [1.11, 3.457, 18.681], [2.724, 6.708, 17.272], [2.615, 2.024, 19.02], [8.982, 1.73, 17.482], [6.292, 0.006, 18.762], [2.846, 5.254, 21.349], [5.432, 0.001, 22.452], [4.288, 8.751, 22.876], [6.727, 1.75, 22.821], [9.02, 8.948, 17.078], [3.821, 8.59, 17.582], [9.54, 5.249, 22.874], [1.429, 3.502, 20.866], [4.56, -0.026, 17.298], [8.096, 1.748, 21.35], [8.097, 5.249, 21.349], [4.286, 1.755, 22.877], [5.241, 5.309, 19.176], [7.743, 1.716, 19.209], [0.09, 5.381, 18.418], [9.207, 3.497, 21.065], [10.147, 0.166, 16.843], [2.846, 1.754, 21.349], [6.679, 0.001, 20.865], [10.042, 8.727, 15.203], [5.432, 3.503, 22.453], [6.35, 6.558, 15.308], [6.677, 3.503, 20.866], [2.064, 1.328, 16.308], [1.429, 0.004, 20.864], [9.208, 7.0, 21.062], [1.275, 7.02, 18.746], [5.258, 1.765, 18.864], [7.661, 3.378, 17.297], [3.734, 1.923, 17.304], [3.385, 7.056, 14.324], [3.958, 7.003, 21.062], [9.539, 8.749, 22.876], [6.634, 7.097, 18.778], [7.837, 5.321, 18.996], [1.263, -0.256, 15.583], [4.991, 3.681, 17.308], [1.542, 5.171, 11.278], [2.806, 9.639, 14.321], [4.149, 2.539, 15.108], [8.344, 1.679, 15.172], [1.225, 3.183, 15.404], [2.524, 4.64, 14.317], [6.164, 9.518, 8.588], [5.182, 6.758, 17.094], [1.109, 0.012, 18.726], [5.107, 5.013, 14.948], [6.601, 9.114, 12.684], [6.656, 3.196, 15.314], [3.87, 5.219, 17.824], [4.16, 2.179, 11.715], [10.13, 3.442, 16.84], [5.37, 8.518, 14.808]]}, "run_times": ["melt and quench of 2 cells with the learned potential PET-MAD, 64 runs (160 atoms): 1,994 to 6,026 s each on 4 vCPUs (AMD EPYC, Intel Xeon).", "r²SCAN relaxation, 127 runs (160 atoms): 106 to 1,113 s each on 16 vCPUs (AMD EPYC, Intel Xeon).", "HSE06 single point, 4 runs (160 atoms): 590 to 739 s each on 16 vCPUs (AMD EPYC, Intel Xeon)."]}